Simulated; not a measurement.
{"material": "amorphous Ti₀.₉Be₀.₁O₁.₉ on GaN", "family": "amorphous insulators on GaN and silicon carbide", "design": {"channel": "GaN", "host": "Ti", "guest": "Be", "share": 0.1, "nitrogen": 0}, "what": "one periodic stack of amorphous Ti₀.₉Be₀.₁O₁.₉ and GaN(0001), with two interfaces", "formula": "Be4Ga120Ti35H18N120O83", "method": "Quenched from the melt with the learned potential PET-MAD, and partly relaxed in r²SCAN with the channel's inner planes held. The barriers use this stack's line-up, HSE06 edges for the channel, and dielectric-dependent PBE0 edges for the vibrating glass. The channel is two mirrored halves, whose backs are capped with hydrogen and face each other across a gap.", "check_against_measurements": {"summary": "Barriers for holes were compared with 18 photoemission values from three groups, mostly of simple oxides on GaN. A change of insulator within one group's values was 0.63 eV off, against 1.03 eV for predicting no change, but among the metal oxides alone it was hardly better than predicting no change. Barriers for electrons failed the same check (1.6 eV off, no better than no change), and oxynitrides, the interface's own dipole and the other properties are unchecked.", "properties": {"barrier for holes": {"bar": "missed, with an error in a change of 0.63 eV, where 0.5 was allowed and predicting no change gives 1.03", "least_change_taken_as_resolved": "0.65 eV"}}, "failed": {"barrier for electrons": "an error in a change of 1.63 eV, against a bar of 0.50 and 1.60 for predicting no change"}}, "known_limit": "Against 12 measured cases on GaN and SiC, ten of this method's conduction edges were within about 0.8 eV, as often high as low. MgO's was about 3 eV too low, and that of an oxide of Al and Ti 1.5 eV too high. So a change in the barrier for electrons between insulators was no better than predicting none.", "caveats": ["By our own rule, a cell is partly crystallised if its cations' strongest Bragg peak is over half a perfect crystal's. Glassy ones have 0.15 to 0.4 of it, and some lie between.", "The hybrid's gaps of these glasses can miss those of real films by about 2 eV either way. Silica's is 9.9 eV against a measured 8.9 (Afanas'ev and Stesmans, 2000), and MgO's barriers on GaN are 2.3 eV for holes and 0.1 for electrons, against a measured 1.2 and 2.8 (Supardan and colleagues, 2019)."], "against_photoemission": "This very pair wasn't compared. In the check's TiO₂ on GaN, the insulator's conduction edge over the channel's valence edge is 0.53 eV above one group's measured value, and the barrier for holes is 0.34 eV above one group's measured value. This design may miss by another amount.", "quench_ps": 14.1, "partly_crystallised": false, "strongest_bragg_peak_of_the_cations": 0.327, "barriers_ev": {"electrons": 0.811, "holes": 0.776}, "r2scan_gap_at_one_k_point_ev": 2.246, "largest_force_left_ev_angstrom": 0.12, "structure_from_learned_potential": {"lattice_angstrom": [[9.567, 5.524, 0.0], [-9.567, 5.524, 0.0], [0.0, 0.0, 45.771]], "sites_fractional": [["Ga", 0.0008, 0.5025, 0.6133], ["Ga", 0.1656, 0.8322, 0.6125], ["Ga", 0.0018, 0.0037, 0.611], ["Ga", 0.1653, 0.335, 0.6091], ["Ga", 0.3332, 0.6653, 0.6121], ["Ga", 0.3334, 0.1701, 0.6135], ["Ga", 0.4992, 0.5025, 0.6121], ["Ga", 0.6709, 0.8359, 0.6114], ["Ga", 0.5021, 0.0065, 0.6133], ["Ga", 0.6628, 0.3348, 0.6143], ["Ga", 0.8328, 0.6683, 0.6147], ["Ga", 0.831, 0.1643, 0.6139], ["N", 0.168, 0.6673, 0.5983], ["N", 0.3313, 0.0014, 0.5998], ["N", 0.1681, 0.1685, 0.5977], ["N", 0.3341, 0.5006, 0.5974], ["N", 0.5011, 0.8361, 0.6004], ["N", 0.499, 0.3353, 0.5988], ["N", 0.668, 0.6665, 0.5987], ["N", 0.835, 0.0028, 0.5976], ["N", 0.6698, 0.1726, 0.5991], ["N", 0.8327, 0.5017, 0.6005], ["N", 0.9978, 0.8337, 0.5994], ["N", 0.9952, 0.3333, 0.599], ["Ga", 0.1667, 0.6665, 0.5561], ["Ga", 0.333, 0.0003, 0.5567], ["Ga", 0.1674, 0.1666, 0.5556], ["Ga", 0.3341, 0.5004, 0.5554], ["Ga", 0.5001, 0.8339, 0.5567], ["Ga", 0.5, 0.3334, 0.5564], ["Ga", 0.6674, 0.6663, 0.5562], ["Ga", 0.8338, 0.001, 0.5557], ["Ga", 0.6677, 0.168, 0.5566], ["Ga", 0.833, 0.5001, 0.5571], ["Ga", 0.9992, 0.8327, 0.5565], ["Ga", 0.9982, 0.3331, 0.5562], ["N", 0.0, 0.5, 0.5423], ["N", 0.1667, 0.8333, 0.5423], ["N", 0.0, 0.0, 0.5423], ["N", 0.1667, 0.3333, 0.5423], ["N", 0.3333, 0.6667, 0.5423], ["N", 0.3333, 0.1667, 0.5423], ["N", 0.5, 0.5, 0.5423], ["N", 0.6667, 0.8333, 0.5423], ["N", 0.5, 0.0, 0.5423], ["N", 0.6667, 0.3333, 0.5423], ["N", 0.8333, 0.6667, 0.5423], ["N", 0.8333, 0.1667, 0.5423], ["Ga", 0.0, 0.5, 0.4995], ["Ga", 0.1667, 0.8333, 0.4995], ["Ga", 0.0, 0.0, 0.4995], ["Ga", 0.1667, 0.3333, 0.4995], ["Ga", 0.3333, 0.6667, 0.4995], ["Ga", 0.3333, 0.1667, 0.4995], ["Ga", 0.5, 0.5, 0.4995], ["Ga", 0.6667, 0.8333, 0.4995], ["Ga", 0.5, 0.0, 0.4995], ["Ga", 0.6667, 0.3333, 0.4995], ["Ga", 0.8333, 0.6667, 0.4995], ["Ga", 0.8333, 0.1667, 0.4995], ["N", 0.1667, 0.6667, 0.4855], ["N", 0.3333, 1.0, 0.4855], ["N", 0.1667, 0.1667, 0.4855], ["N", 0.3333, 0.5, 0.4855], ["N", 0.5, 0.8333, 0.4855], ["N", 0.5, 0.3333, 0.4855], ["N", 0.6667, 0.6667, 0.4855], ["N", 0.8333, 1.0, 0.4855], ["N", 0.6667, 0.1667, 0.4855], ["N", 0.8333, 0.5, 0.4855], ["N", 0.0, 0.8333, 0.4855], ["N", 1.0, 0.3333, 0.4855], ["Ga", 0.1667, 0.6667, 0.4428], ["Ga", 0.3333, 1.0, 0.4428], ["Ga", 0.1667, 0.1667, 0.4428], ["Ga", 0.3333, 0.5, 0.4428], ["Ga", 0.5, 0.8333, 0.4428], ["Ga", 0.5, 0.3333, 0.4428], ["Ga", 0.6667, 0.6667, 0.4428], ["Ga", 0.8333, 1.0, 0.4428], ["Ga", 0.6667, 0.1667, 0.4428], ["Ga", 0.8333, 0.5, 0.4428], ["Ga", 0.0, 0.8333, 0.4428], ["Ga", 1.0, 0.3333, 0.4428], ["N", 0.0, 0.5, 0.4288], ["N", 0.1667, 0.8333, 0.4288], ["N", 0.0, 0.0, 0.4288], ["N", 0.1667, 0.3333, 0.4288], ["N", 0.3333, 0.6667, 0.4288], ["N", 0.3333, 0.1667, 0.4288], ["N", 0.5, 0.5, 0.4288], ["N", 0.6667, 0.8333, 0.4288], ["N", 0.5, 0.0, 0.4288], ["N", 0.6667, 0.3333, 0.4288], ["N", 0.8333, 0.6667, 0.4288], ["N", 0.8333, 0.1667, 0.4288], ["Ga", 0.0, 0.5, 0.386], ["Ga", 0.1667, 0.8333, 0.386], ["Ga", 0.0, 0.0, 0.386], ["Ga", 0.1667, 0.3333, 0.386], ["Ga", 0.3333, 0.6667, 0.386], ["Ga", 0.3333, 0.1667, 0.386], ["Ga", 0.5, 0.5, 0.386], ["Ga", 0.6667, 0.8333, 0.386], ["Ga", 0.5, 0.0, 0.386], ["Ga", 0.6667, 0.3333, 0.386], ["Ga", 0.8333, 0.6667, 0.386], ["Ga", 0.8333, 0.1667, 0.386], ["N", 0.1667, 0.6667, 0.372], ["N", 0.3333, 1.0, 0.372], ["N", 0.1667, 0.1667, 0.372], ["N", 0.3333, 0.5, 0.372], ["N", 0.5, 0.8333, 0.372], ["N", 0.5, 0.3333, 0.372], ["N", 0.6667, 0.6667, 0.372], ["N", 0.8333, 1.0, 0.372], ["N", 0.6667, 0.1667, 0.372], ["N", 0.8333, 0.5, 0.372], ["N", 0.0, 0.8333, 0.372], ["N", 1.0, 0.3333, 0.372], ["H", 0.3333, 1.0, 0.3498], ["H", 0.1667, 0.1667, 0.3498], ["H", 0.3333, 0.5, 0.3498], ["H", 0.5, 0.8333, 0.3498], ["H", 0.6667, 0.6667, 0.3498], ["H", 0.6667, 0.1667, 0.3498], ["H", 0.8333, 0.5, 0.3498], ["H", 0.0, 0.8333, 0.3498], ["H", 1.0, 0.3333, 0.3498], ["Ga", 0.9966, 0.5009, 0.9981], ["Ga", 0.1616, 0.8324, 0.0023], ["Ga", 0.9981, 0.0002, 0.9986], ["Ga", 0.1631, 0.3303, 0.0019], ["Ga", 0.3303, 0.6615, 0.002], ["Ga", 0.3276, 0.1631, 0.9999], ["Ga", 0.4969, 0.4945, 0.0011], ["Ga", 0.6652, 0.8291, 0.9999], ["Ga", 0.488, 0.9874, 0.9975], ["Ga", 0.6593, 0.3301, 1.0], ["Ga", 0.8302, 0.6648, 0.9993], ["Ga", 0.8247, 0.1626, 0.997], ["N", 0.164, 0.6644, 0.0143], ["N", 0.3305, 0.9983, 0.0139], ["N", 0.1628, 0.1635, 0.0146], ["N", 0.3308, 0.496, 0.0154], ["N", 0.4988, 0.8294, 0.0138], ["N", 0.4934, 0.3282, 0.0151], ["N", 0.6632, 0.6617, 0.0141], ["N", 0.8305, 0.0006, 0.0128], ["N", 0.6567, 0.1591, 0.012], ["N", 0.8285, 0.4967, 0.0134], ["N", 0.9932, 0.8331, 0.0146], ["N", 0.9928, 0.331, 0.0122], ["Ga", 0.1659, 0.6658, 0.0568], ["Ga", 0.334, 0.0005, 0.0565], ["Ga", 0.1663, 0.1657, 0.0568], ["Ga", 0.3335, 0.4995, 0.0573], ["Ga", 0.5005, 0.8336, 0.0565], ["Ga", 0.4991, 0.3326, 0.057], ["Ga", 0.6666, 0.666, 0.0566], ["Ga", 0.8336, 0.0008, 0.0558], ["Ga", 0.6652, 0.1652, 0.0555], ["Ga", 0.8328, 0.4998, 0.0561], ["Ga", 0.9985, 0.8337, 0.0567], ["Ga", 0.9982, 0.333, 0.0558], ["N", 0.0, 0.5, 0.0707], ["N", 0.1667, 0.8333, 0.0707], ["N", 0.0, 0.0, 0.0707], ["N", 0.1667, 0.3333, 0.0707], ["N", 0.3333, 0.6667, 0.0707], ["N", 0.3333, 0.1667, 0.0707], ["N", 0.5, 0.5, 0.0707], ["N", 0.6667, 0.8333, 0.0707], ["N", 0.5, 0.0, 0.0707], ["N", 0.6667, 0.3333, 0.0707], ["N", 0.8333, 0.6667, 0.0707], ["N", 0.8333, 0.1667, 0.0707], ["Ga", 0.0, 0.5, 0.1135], ["Ga", 0.1667, 0.8333, 0.1135], ["Ga", 0.0, 0.0, 0.1135], ["Ga", 0.1667, 0.3333, 0.1135], ["Ga", 0.3333, 0.6667, 0.1135], ["Ga", 0.3333, 0.1667, 0.1135], ["Ga", 0.5, 0.5, 0.1135], ["Ga", 0.6667, 0.8333, 0.1135], ["Ga", 0.5, 0.0, 0.1135], ["Ga", 0.6667, 0.3333, 0.1135], ["Ga", 0.8333, 0.6667, 0.1135], ["Ga", 0.8333, 0.1667, 0.1135], ["N", 0.1667, 0.6667, 0.1275], ["N", 0.3333, 1.0, 0.1275], ["N", 0.1667, 0.1667, 0.1275], ["N", 0.3333, 0.5, 0.1275], ["N", 0.5, 0.8333, 0.1275], ["N", 0.5, 0.3333, 0.1275], ["N", 0.6667, 0.6667, 0.1275], ["N", 0.8333, 1.0, 0.1275], ["N", 0.6667, 0.1667, 0.1275], ["N", 0.8333, 0.5, 0.1275], ["N", 0.0, 0.8333, 0.1275], ["N", 1.0, 0.3333, 0.1275], ["Ga", 0.1667, 0.6667, 0.1702], ["Ga", 0.3333, 1.0, 0.1702], ["Ga", 0.1667, 0.1667, 0.1702], ["Ga", 0.3333, 0.5, 0.1702], ["Ga", 0.5, 0.8333, 0.1702], ["Ga", 0.5, 0.3333, 0.1702], ["Ga", 0.6667, 0.6667, 0.1702], ["Ga", 0.8333, 1.0, 0.1702], ["Ga", 0.6667, 0.1667, 0.1702], ["Ga", 0.8333, 0.5, 0.1702], ["Ga", 0.0, 0.8333, 0.1702], ["Ga", 1.0, 0.3333, 0.1702], ["N", 0.0, 0.5, 0.1842], ["N", 0.1667, 0.8333, 0.1842], ["N", 0.0, 0.0, 0.1842], ["N", 0.1667, 0.3333, 0.1842], ["N", 0.3333, 0.6667, 0.1842], ["N", 0.3333, 0.1667, 0.1842], ["N", 0.5, 0.5, 0.1842], ["N", 0.6667, 0.8333, 0.1842], ["N", 0.5, 0.0, 0.1842], ["N", 0.6667, 0.3333, 0.1842], ["N", 0.8333, 0.6667, 0.1842], ["N", 0.8333, 0.1667, 0.1842], ["Ga", 0.0, 0.5, 0.227], ["Ga", 0.1667, 0.8333, 0.227], ["Ga", 0.0, 0.0, 0.227], ["Ga", 0.1667, 0.3333, 0.227], ["Ga", 0.3333, 0.6667, 0.227], ["Ga", 0.3333, 0.1667, 0.227], ["Ga", 0.5, 0.5, 0.227], ["Ga", 0.6667, 0.8333, 0.227], ["Ga", 0.5, 0.0, 0.227], ["Ga", 0.6667, 0.3333, 0.227], ["Ga", 0.8333, 0.6667, 0.227], ["Ga", 0.8333, 0.1667, 0.227], ["N", 0.1667, 0.6667, 0.241], ["N", 0.3333, 1.0, 0.241], ["N", 0.1667, 0.1667, 0.241], ["N", 0.3333, 0.5, 0.241], ["N", 0.5, 0.8333, 0.241], ["N", 0.5, 0.3333, 0.241], ["N", 0.6667, 0.6667, 0.241], ["N", 0.8333, 1.0, 0.241], ["N", 0.6667, 0.1667, 0.241], ["N", 0.8333, 0.5, 0.241], ["N", 0.0, 0.8333, 0.241], ["N", 1.0, 0.3333, 0.241], ["H", 0.3333, 1.0, 0.2632], ["H", 0.1667, 0.1667, 0.2632], ["H", 0.3333, 0.5, 0.2632], ["H", 0.5, 0.8333, 0.2632], ["H", 0.6667, 0.6667, 0.2632], ["H", 0.6667, 0.1667, 0.2632], ["H", 0.8333, 0.5, 0.2632], ["H", 0.0, 0.8333, 0.2632], ["H", 1.0, 0.3333, 0.2632], ["O", 0.5925, 0.8007, 0.7505], ["O", 0.1822, 0.3359, 0.9617], ["O", 0.9821, 0.7122, 0.768], ["O", 0.3791, 0.9103, 0.8113], ["Ti", 0.3644, 0.9127, 0.853], ["O", 0.2359, 0.9239, 0.7459], ["Ti", 0.1141, 0.7457, 0.7379], ["Ti", 0.8019, 0.8984, 0.7621], ["O", 0.0331, 0.3435, 0.7398], ["O", 0.5161, 0.1419, 0.9197], ["O", 0.4402, 0.9242, 0.9588], ["O", 0.7864, 0.2796, 0.6987], ["O", 0.0157, 0.0334, 0.9586], ["O", 0.191, 0.727, 0.9179], ["Ti", 0.5444, 0.9, 0.791], ["O", 0.9927, 0.5335, 0.9587], ["Ti", 0.0094, 0.7791, 0.8085], ["Ti", 0.0042, 0.6717, 0.6745], ["O", 0.499, 0.2146, 0.7011], ["O", 0.7216, 0.8391, 0.65], ["O", 0.023, 0.241, 0.9177], ["O", 0.8372, 0.6629, 0.6573], ["O", 0.4256, 0.7191, 0.7974], ["Ti", 0.8388, 0.9358, 0.8295], ["Ti", 0.678, 0.9339, 0.8895], ["O", 0.7504, 0.128, 0.8866], ["O", 0.8969, 0.1126, 0.8397], ["Ti", 0.5789, 0.5283, 0.8813], ["Be", 0.0115, 0.1811, 0.7351], ["Ti", 0.2427, 0.6616, 0.8061], ["O", 0.17, 0.6199, 0.7682], ["O", 0.5255, 0.7136, 0.6963], ["O", 0.3663, 0.5341, 0.7397], ["Ti", 0.8748, 0.0197, 0.6741], ["O", 0.0223, 0.0416, 0.6513], ["O", 0.6188, 0.3348, 0.9612], ["Ti", 0.3425, 0.0051, 0.778], ["O", 0.3377, 0.5909, 0.9081], ["O", 0.1522, 0.3447, 0.6498], ["Ti", 0.7623, 0.1932, 0.8355], ["Ti", 0.204, 0.5287, 0.7349], ["O", 0.7988, 0.3513, 0.9078], ["O", 0.3207, 0.1667, 0.959], ["O", 0.2092, 0.5002, 0.8219], ["O", 0.3291, 0.631, 0.9619], ["O", 0.945, 0.9404, 0.7911], ["O", 0.7942, 0.1647, 0.9568], ["Ti", 0.6089, 0.151, 0.683], ["O", 0.294, 0.735, 0.7218], ["O", 0.4809, 0.4754, 0.9602], ["O", 0.6871, 0.8144, 0.9605], ["O", 0.0172, 0.5559, 0.7144], ["Ti", 0.0249, 0.6936, 0.9406], ["O", 0.3339, 0.3577, 0.6932], ["Be", 0.505, 0.0079, 0.9311], ["O", 0.1009, 0.6998, 0.8214], ["Ti", 0.7767, 0.5621, 0.7702], ["Ti", 0.0537, 0.9021, 0.8813], ["O", 0.8123, 0.5778, 0.8091], ["O", 0.5086, 0.8918, 0.9094], ["O", 0.813, 0.1192, 0.6536], ["Ti", 0.8601, 0.2332, 0.9215], ["O", 0.8148, 0.9331, 0.9087], ["O", 0.3091, 0.6174, 0.6512], ["O", 0.9198, 0.3286, 0.819], ["Ti", 0.0707, 0.3128, 0.8322], ["O", 0.6365, 0.6556, 0.9107], ["O", 0.8574, 0.0547, 0.744], ["O", 0.1322, 0.7982, 0.6517], ["O", 0.1696, 0.9444, 0.7992], ["O", 0.7128, 0.3307, 0.8485], ["O", 0.3268, 0.2096, 0.6529], ["O", 0.6537, 0.0874, 0.8079], ["O", 0.8472, 0.6845, 0.9587], ["O", 0.6077, 0.5337, 0.7038], ["O", 0.0372, 0.7821, 0.7062], ["O", 0.1225, 0.1603, 0.7522], ["Ti", 0.1586, 0.1142, 0.7855], ["O", 0.7103, 0.891, 0.7982], ["Ti", 0.6353, 0.2479, 0.8879], ["O", 0.9563, 0.77, 0.9086], ["O", 0.1303, 0.3794, 0.8686], ["Ti", 0.3469, 0.7456, 0.9306], ["Ti", 0.2941, 0.5493, 0.867], ["O", 0.215, 0.9159, 0.8677], ["Ti", 0.3863, 0.5537, 0.6805], ["O", 0.0232, 0.1568, 0.6982], ["Be", 0.1488, 0.4965, 0.663], ["Ti", 0.5651, 0.5982, 0.7406], ["Ti", 0.1285, 0.167, 0.9328], ["Ti", 0.8926, 0.3822, 0.7279], ["O", 0.794, 0.4228, 0.7544], ["O", 0.8142, 0.8572, 0.6992], ["O", 0.5182, 0.0555, 0.6512], ["Ti", 0.4851, 0.846, 0.7254], ["O", 0.3214, 0.328, 0.918], ["O", 0.5783, 0.4855, 0.7653], ["O", 0.3543, 0.168, 0.7792], ["O", 0.115, 0.0635, 0.8997], ["O", 0.5547, 0.3592, 0.8964], ["O", 0.0224, 0.517, 0.6539], ["O", 0.6824, 0.8625, 0.8545], ["Be", 0.7544, 0.4847, 0.8379], ["Ti", 0.7801, 0.7785, 0.934], ["O", 0.149, 0.2237, 0.8136], ["O", 0.9516, 0.8614, 0.8444], ["Ti", 0.5015, 0.3481, 0.6794], ["O", 0.5081, 0.5303, 0.6528], ["O", 0.6294, 0.3414, 0.6541], ["Ti", 0.4757, 0.2854, 0.9379], ["O", 0.4814, 0.9563, 0.759], ["O", 0.7176, 0.5691, 0.8586], ["O", 0.1351, 0.831, 0.9632], ["O", 0.7648, 0.7149, 0.75], ["O", 0.2006, 0.4919, 0.6946], ["Ti", 0.3335, 0.4679, 0.9409], ["O", 0.4346, 0.5207, 0.8592], ["Ti", 0.7028, 0.7099, 0.6786], ["O", 0.5224, 0.0687, 0.8621], ["O", 0.3322, 0.7302, 0.8555], ["O", 0.5805, 0.9944, 0.7031], ["Ti", 0.1789, 0.2268, 0.6731]]}, "structure_after_r2scan": {"lattice_angstrom": [[9.567, 5.524, 0.0], [-9.567, 5.524, 0.0], [0.0, 0.0, 45.771]], "sites_fractional": [["Ga", 0.0053, 0.5053, 0.6139], ["Ga", 0.1694, 0.8367, 0.6117], ["Ga", 0.0041, 0.0045, 0.6109], ["Ga", 0.1695, 0.3356, 0.6101], ["Ga", 0.3362, 0.6662, 0.6131], ["Ga", 0.3373, 0.1712, 0.6136], ["Ga", 0.5015, 0.5036, 0.6125], ["Ga", 0.6733, 0.8376, 0.6117], ["Ga", 0.5053, 0.0072, 0.6142], ["Ga", 0.6668, 0.3365, 0.6141], ["Ga", 0.8345, 0.6701, 0.6135], ["Ga", 0.833, 0.1652, 0.6148], ["N", 0.1712, 0.6696, 0.5988], ["N", 0.3368, 0.0041, 0.5996], ["N", 0.1715, 0.1693, 0.5978], ["N", 0.3365, 0.5022, 0.5977], ["N", 0.5033, 0.8368, 0.6006], ["N", 0.5023, 0.3372, 0.5989], ["N", 0.6696, 0.6683, 0.5986], ["N", 0.8375, 0.005, 0.5979], ["N", 0.6723, 0.1731, 0.5994], ["N", 0.8371, 0.5035, 0.6005], ["N", 0.0002, 0.8352, 0.5987], ["N", 0.999, 0.3353, 0.6001], ["Ga", 0.1673, 0.6667, 0.5563], ["Ga", 0.3342, 0.0011, 0.5567], ["Ga", 0.1679, 0.1669, 0.5557], ["Ga", 0.3344, 0.5006, 0.5557], ["Ga", 0.5002, 0.834, 0.557], ["Ga", 0.5003, 0.3337, 0.5565], ["Ga", 0.6672, 0.6665, 0.5561], ["Ga", 0.834, 0.0013, 0.5559], ["Ga", 0.6679, 0.1679, 0.5569], ["Ga", 0.8336, 0.5002, 0.5571], ["Ga", 0.9994, 0.8332, 0.5561], ["Ga", 0.9987, 0.3332, 0.5568], ["N", 0.0, 0.5, 0.5423], ["N", 0.1667, 0.8333, 0.5423], ["N", 0.0, 0.0, 0.5423], ["N", 0.1667, 0.3333, 0.5423], ["N", 0.3333, 0.6667, 0.5423], ["N", 0.3333, 0.1667, 0.5423], ["N", 0.5, 0.5, 0.5423], ["N", 0.6667, 0.8333, 0.5423], ["N", 0.5, 0.0, 0.5423], ["N", 0.6667, 0.3333, 0.5423], ["N", 0.8333, 0.6667, 0.5423], ["N", 0.8333, 0.1667, 0.5423], ["Ga", 0.0, 0.5, 0.4995], ["Ga", 0.1667, 0.8333, 0.4995], ["Ga", 0.0, 0.0, 0.4995], ["Ga", 0.1667, 0.3333, 0.4995], ["Ga", 0.3333, 0.6667, 0.4995], ["Ga", 0.3333, 0.1667, 0.4995], ["Ga", 0.5, 0.5, 0.4995], ["Ga", 0.6667, 0.8333, 0.4995], ["Ga", 0.5, 0.0, 0.4995], ["Ga", 0.6667, 0.3333, 0.4995], ["Ga", 0.8333, 0.6667, 0.4995], ["Ga", 0.8333, 0.1667, 0.4995], ["N", 0.1667, 0.6667, 0.4855], ["N", 0.3333, 1.0, 0.4855], ["N", 0.1667, 0.1667, 0.4855], ["N", 0.3333, 0.5, 0.4855], ["N", 0.5, 0.8333, 0.4855], ["N", 0.5, 0.3333, 0.4855], ["N", 0.6667, 0.6667, 0.4855], ["N", 0.8333, 1.0, 0.4855], ["N", 0.6667, 0.1667, 0.4855], ["N", 0.8333, 0.5, 0.4855], ["N", 0.0, 0.8333, 0.4855], ["N", 1.0, 0.3333, 0.4855], ["Ga", 0.1667, 0.6667, 0.4428], ["Ga", 0.3333, 1.0, 0.4428], ["Ga", 0.1667, 0.1667, 0.4428], ["Ga", 0.3333, 0.5, 0.4428], ["Ga", 0.5, 0.8333, 0.4428], ["Ga", 0.5, 0.3333, 0.4428], ["Ga", 0.6667, 0.6667, 0.4428], ["Ga", 0.8333, 1.0, 0.4428], ["Ga", 0.6667, 0.1667, 0.4428], ["Ga", 0.8333, 0.5, 0.4428], ["Ga", 0.0, 0.8333, 0.4428], ["Ga", 1.0, 0.3333, 0.4428], ["N", 0.0, 0.5, 0.4288], ["N", 0.1667, 0.8333, 0.4288], ["N", 0.0, 0.0, 0.4288], ["N", 0.1667, 0.3333, 0.4288], ["N", 0.3333, 0.6667, 0.4288], ["N", 0.3333, 0.1667, 0.4288], ["N", 0.5, 0.5, 0.4288], ["N", 0.6667, 0.8333, 0.4288], ["N", 0.5, 0.0, 0.4288], ["N", 0.6667, 0.3333, 0.4288], ["N", 0.8333, 0.6667, 0.4288], ["N", 0.8333, 0.1667, 0.4288], ["Ga", 0.0, 0.5, 0.386], ["Ga", 0.1667, 0.8333, 0.386], ["Ga", 0.0, 0.0, 0.386], ["Ga", 0.1667, 0.3333, 0.386], ["Ga", 0.3333, 0.6667, 0.386], ["Ga", 0.3333, 0.1667, 0.386], ["Ga", 0.5, 0.5, 0.386], ["Ga", 0.6667, 0.8333, 0.386], ["Ga", 0.5, 0.0, 0.386], ["Ga", 0.6667, 0.3333, 0.386], ["Ga", 0.8333, 0.6667, 0.386], ["Ga", 0.8333, 0.1667, 0.386], ["N", 0.1667, 0.6667, 0.372], ["N", 0.3333, 1.0, 0.372], ["N", 0.1667, 0.1667, 0.372], ["N", 0.3333, 0.5, 0.372], ["N", 0.5, 0.8333, 0.372], ["N", 0.5, 0.3333, 0.372], ["N", 0.6667, 0.6667, 0.372], ["N", 0.8333, 1.0, 0.372], ["N", 0.6667, 0.1667, 0.372], ["N", 0.8333, 0.5, 0.372], ["N", 0.0, 0.8333, 0.372], ["N", 1.0, 0.3333, 0.372], ["H", 0.3333, 1.0, 0.3498], ["H", 0.1667, 0.1667, 0.3498], ["H", 0.3333, 0.5, 0.3498], ["H", 0.5, 0.8333, 0.3498], ["H", 0.6667, 0.6667, 0.3498], ["H", 0.6667, 0.1667, 0.3498], ["H", 0.8333, 0.5, 0.3498], ["H", 0.0, 0.8333, 0.3498], ["H", 1.0, 0.3333, 0.3498], ["Ga", 0.9976, 0.5014, 0.9988], ["Ga", 0.1644, 0.8327, 0.0023], ["Ga", 0.9988, 0.9983, 0.9985], ["Ga", 0.1649, 0.3307, 0.0023], ["Ga", 0.3318, 0.6612, 0.0017], ["Ga", 0.3286, 0.1629, 0.9999], ["Ga", 0.4988, 0.4956, 0.0008], ["Ga", 0.6675, 0.8307, 0.0015], ["Ga", 0.4916, 0.9882, 0.9965], ["Ga", 0.6602, 0.3294, 0.0005], ["Ga", 0.8327, 0.6657, 0.9995], ["Ga", 0.8287, 0.1636, 0.998], ["N", 0.1664, 0.6648, 0.0144], ["N", 0.3343, 0.9991, 0.0136], ["N", 0.1626, 0.1619, 0.0143], ["N", 0.333, 0.4965, 0.0153], ["N", 0.4995, 0.8299, 0.0137], ["N", 0.4938, 0.3286, 0.015], ["N", 0.6652, 0.6619, 0.0142], ["N", 0.834, 0.0012, 0.0136], ["N", 0.6592, 0.159, 0.0121], ["N", 0.8289, 0.497, 0.0135], ["N", 0.9964, 0.833, 0.0147], ["N", 0.9959, 0.3327, 0.0127], ["Ga", 0.1663, 0.666, 0.0568], ["Ga", 0.3347, 0.0006, 0.0563], ["Ga", 0.1661, 0.1652, 0.0567], ["Ga", 0.3338, 0.4997, 0.0573], ["Ga", 0.5002, 0.8338, 0.0565], ["Ga", 0.4989, 0.3327, 0.0569], ["Ga", 0.6668, 0.6657, 0.0567], ["Ga", 0.8345, 0.001, 0.0562], ["Ga", 0.6652, 0.1649, 0.0555], ["Ga", 0.8327, 0.4999, 0.0563], ["Ga", 0.9989, 0.8337, 0.0568], ["Ga", 0.9987, 0.3333, 0.056], ["N", 0.0, 0.5, 0.0707], ["N", 0.1667, 0.8333, 0.0707], ["N", 0.0, 0.0, 0.0707], ["N", 0.1667, 0.3333, 0.0707], ["N", 0.3333, 0.6667, 0.0707], ["N", 0.3333, 0.1667, 0.0707], ["N", 0.5, 0.5, 0.0707], ["N", 0.6667, 0.8333, 0.0707], ["N", 0.5, 0.0, 0.0707], ["N", 0.6667, 0.3333, 0.0707], ["N", 0.8333, 0.6667, 0.0707], ["N", 0.8333, 0.1667, 0.0707], ["Ga", 0.0, 0.5, 0.1135], ["Ga", 0.1667, 0.8333, 0.1135], ["Ga", 0.0, 0.0, 0.1135], ["Ga", 0.1667, 0.3333, 0.1135], ["Ga", 0.3333, 0.6667, 0.1135], ["Ga", 0.3333, 0.1667, 0.1135], ["Ga", 0.5, 0.5, 0.1135], ["Ga", 0.6667, 0.8333, 0.1135], ["Ga", 0.5, 0.0, 0.1135], ["Ga", 0.6667, 0.3333, 0.1135], ["Ga", 0.8333, 0.6667, 0.1135], ["Ga", 0.8333, 0.1667, 0.1135], ["N", 0.1667, 0.6667, 0.1275], ["N", 0.3333, 1.0, 0.1275], ["N", 0.1667, 0.1667, 0.1275], ["N", 0.3333, 0.5, 0.1275], ["N", 0.5, 0.8333, 0.1275], ["N", 0.5, 0.3333, 0.1275], ["N", 0.6667, 0.6667, 0.1275], ["N", 0.8333, 1.0, 0.1275], ["N", 0.6667, 0.1667, 0.1275], ["N", 0.8333, 0.5, 0.1275], ["N", 0.0, 0.8333, 0.1275], ["N", 1.0, 0.3333, 0.1275], ["Ga", 0.1667, 0.6667, 0.1702], ["Ga", 0.3333, 1.0, 0.1702], ["Ga", 0.1667, 0.1667, 0.1702], ["Ga", 0.3333, 0.5, 0.1702], ["Ga", 0.5, 0.8333, 0.1702], ["Ga", 0.5, 0.3333, 0.1702], ["Ga", 0.6667, 0.6667, 0.1702], ["Ga", 0.8333, 1.0, 0.1702], ["Ga", 0.6667, 0.1667, 0.1702], ["Ga", 0.8333, 0.5, 0.1702], ["Ga", 0.0, 0.8333, 0.1702], ["Ga", 1.0, 0.3333, 0.1702], ["N", 0.0, 0.5, 0.1842], ["N", 0.1667, 0.8333, 0.1842], ["N", 0.0, 0.0, 0.1842], ["N", 0.1667, 0.3333, 0.1842], ["N", 0.3333, 0.6667, 0.1842], ["N", 0.3333, 0.1667, 0.1842], ["N", 0.5, 0.5, 0.1842], ["N", 0.6667, 0.8333, 0.1842], ["N", 0.5, 0.0, 0.1842], ["N", 0.6667, 0.3333, 0.1842], ["N", 0.8333, 0.6667, 0.1842], ["N", 0.8333, 0.1667, 0.1842], ["Ga", 0.0, 0.5, 0.227], ["Ga", 0.1667, 0.8333, 0.227], ["Ga", 0.0, 0.0, 0.227], ["Ga", 0.1667, 0.3333, 0.227], ["Ga", 0.3333, 0.6667, 0.227], ["Ga", 0.3333, 0.1667, 0.227], ["Ga", 0.5, 0.5, 0.227], ["Ga", 0.6667, 0.8333, 0.227], ["Ga", 0.5, 0.0, 0.227], ["Ga", 0.6667, 0.3333, 0.227], ["Ga", 0.8333, 0.6667, 0.227], ["Ga", 0.8333, 0.1667, 0.227], ["N", 0.1667, 0.6667, 0.241], ["N", 0.3333, 1.0, 0.241], ["N", 0.1667, 0.1667, 0.241], ["N", 0.3333, 0.5, 0.241], ["N", 0.5, 0.8333, 0.241], ["N", 0.5, 0.3333, 0.241], ["N", 0.6667, 0.6667, 0.241], ["N", 0.8333, 1.0, 0.241], ["N", 0.6667, 0.1667, 0.241], ["N", 0.8333, 0.5, 0.241], ["N", 0.0, 0.8333, 0.241], ["N", 1.0, 0.3333, 0.241], ["H", 0.3333, 1.0, 0.2632], ["H", 0.1667, 0.1667, 0.2632], ["H", 0.3333, 0.5, 0.2632], ["H", 0.5, 0.8333, 0.2632], ["H", 0.6667, 0.6667, 0.2632], ["H", 0.6667, 0.1667, 0.2632], ["H", 0.8333, 0.5, 0.2632], ["H", 0.0, 0.8333, 0.2632], ["H", 1.0, 0.3333, 0.2632], ["O", 0.6158, 0.7888, 0.7493], ["O", 0.1882, 0.3313, 0.9625], ["O", 0.0082, 0.7026, 0.7697], ["O", 0.4039, 0.9045, 0.8134], ["Ti", 0.3889, 0.9125, 0.8557], ["O", 0.2557, 0.9154, 0.7477], ["Ti", 0.1358, 0.7361, 0.7388], ["Ti", 0.8254, 0.8908, 0.7617], ["O", 0.0568, 0.3296, 0.7434], ["O", 0.5037, 0.1396, 0.9183], ["O", 0.4521, 0.926, 0.9571], ["O", 0.8049, 0.2776, 0.7019], ["O", 0.0035, 0.0067, 0.9571], ["O", 0.198, 0.7173, 0.9187], ["Ti", 0.5737, 0.9022, 0.7939], ["O", 0.9943, 0.5396, 0.96], ["Ti", 0.0367, 0.7713, 0.8095], ["Ti", 0.0099, 0.689, 0.6711], ["O", 0.5207, 0.213, 0.7011], ["O", 0.7247, 0.8443, 0.6502], ["O", 0.0405, 0.2402, 0.9182], ["O", 0.841, 0.6704, 0.6556], ["O", 0.4633, 0.7196, 0.8009], ["Ti", 0.8713, 0.9347, 0.8284], ["Ti", 0.6818, 0.9067, 0.8892], ["O", 0.7531, 0.1006, 0.8785], ["O", 0.9368, 0.1099, 0.8393], ["Ti", 0.6339, 0.5643, 0.885], ["Be", 0.0308, 0.1692, 0.7355], ["Ti", 0.2806, 0.6654, 0.8094], ["O", 0.2091, 0.6169, 0.7718], ["O", 0.533, 0.7126, 0.6948], ["O", 0.3877, 0.531, 0.7377], ["Ti", 0.8805, 0.0214, 0.6745], ["O", 0.0232, 0.0377, 0.6512], ["O", 0.6155, 0.3232, 0.9619], ["Ti", 0.3654, 0.9965, 0.7794], ["O", 0.3578, 0.5905, 0.9084], ["O", 0.1691, 0.337, 0.6504], ["Ti", 0.7925, 0.1948, 0.8401], ["Ti", 0.2164, 0.5173, 0.7378], ["O", 0.7934, 0.303, 0.9089], ["O", 0.3147, 0.1635, 0.9591], ["O", 0.2443, 0.5002, 0.8251], ["O", 0.335, 0.6299, 0.9618], ["O", 0.9714, 0.9356, 0.7903], ["O", 0.8132, 0.1592, 0.958], ["Ti", 0.6309, 0.1462, 0.6835], ["O", 0.3127, 0.7327, 0.7236], ["O", 0.4882, 0.4807, 0.9597], ["O", 0.7003, 0.8244, 0.9624], ["O", 0.0445, 0.5387, 0.7242], ["Ti", 0.0366, 0.6977, 0.9409], ["O", 0.3448, 0.3513, 0.6938], ["Be", 0.5008, 0.0067, 0.9284], ["O", 0.13, 0.6963, 0.8235], ["Ti", 0.7964, 0.5542, 0.772], ["Ti", 0.076, 0.8985, 0.8812], ["O", 0.8342, 0.5782, 0.8111], ["O", 0.5102, 0.8961, 0.9058], ["O", 0.8169, 0.1261, 0.655], ["Ti", 0.8596, 0.1798, 0.9204], ["O", 0.8226, 0.9842, 0.9152], ["O", 0.3145, 0.6217, 0.6524], ["O", 0.957, 0.3348, 0.8262], ["Ti", 0.1056, 0.3062, 0.8336], ["O", 0.6859, 0.7261, 0.9073], ["O", 0.8762, 0.0505, 0.7454], ["O", 0.1425, 0.8246, 0.6513], ["O", 0.1951, 0.9411, 0.8006], ["O", 0.7352, 0.3333, 0.85], ["O", 0.3373, 0.201, 0.6536], ["O", 0.6815, 0.0793, 0.8131], ["O", 0.8585, 0.6986, 0.9592], ["O", 0.6182, 0.5324, 0.7034], ["O", 0.0459, 0.7588, 0.7071], ["O", 0.144, 0.1414, 0.7497], ["Ti", 0.1841, 0.1065, 0.7839], ["O", 0.7376, 0.8869, 0.7976], ["Ti", 0.6414, 0.2535, 0.8878], ["O", 0.973, 0.7759, 0.9089], ["O", 0.1812, 0.3635, 0.8694], ["Ti", 0.3582, 0.7434, 0.9297], ["Ti", 0.3304, 0.5442, 0.8663], ["O", 0.236, 0.9042, 0.8712], ["Ti", 0.3905, 0.5439, 0.6821], ["O", 0.0312, 0.1504, 0.6984], ["Be", 0.1664, 0.5313, 0.6666], ["Ti", 0.5865, 0.5909, 0.7414], ["Ti", 0.1432, 0.1623, 0.9329], ["Ti", 0.9087, 0.364, 0.7329], ["O", 0.8105, 0.4079, 0.7589], ["O", 0.821, 0.8565, 0.6991], ["O", 0.5278, 0.0488, 0.6527], ["Ti", 0.5042, 0.8381, 0.7264], ["O", 0.3256, 0.3199, 0.9185], ["O", 0.5994, 0.4802, 0.7671], ["O", 0.381, 0.1608, 0.7792], ["O", 0.1235, 0.0582, 0.9001], ["O", 0.5883, 0.3872, 0.9011], ["O", 0.0342, 0.5371, 0.6554], ["O", 0.7219, 0.8563, 0.8548], ["Be", 0.7828, 0.4886, 0.8403], ["Ti", 0.8236, 0.8271, 0.9386], ["O", 0.1817, 0.2265, 0.8102], ["O", 0.9833, 0.8595, 0.844], ["Ti", 0.5114, 0.3399, 0.6795], ["O", 0.5114, 0.528, 0.6529], ["O", 0.6427, 0.3428, 0.654], ["Ti", 0.478, 0.2811, 0.9376], ["O", 0.5073, 0.9491, 0.7612], ["O", 0.7675, 0.5806, 0.8633], ["O", 0.1487, 0.8365, 0.9629], ["O", 0.7891, 0.7037, 0.7502], ["O", 0.209, 0.4909, 0.6956], ["Ti", 0.3365, 0.4638, 0.941], ["O", 0.4864, 0.5363, 0.862], ["Ti", 0.7028, 0.712, 0.6782], ["O", 0.5212, 0.085, 0.8632], ["O", 0.364, 0.728, 0.8566], ["O", 0.6003, 0.9924, 0.7047], ["Ti", 0.1896, 0.2195, 0.6733]]}, "definitions": "The barrier for holes is the channel's valence edge less the insulator's, and that for electrons is the insulator's conduction edge less the channel's. By our own rule, the glass's valence edge passes over one filled level for every 20 anions, which in oxides usually puts it 0.2 to 0.7 eV under the highest, and with nitrogen can put it further. Its conduction edge passes over up to as many empty levels that are spread over fewer than ten atoms.", "run_times": ["r²SCAN and HSE06 on the channel's crystal (4 atoms): 11 s on 16 vCPUs (Intel Xeon).", "melt, quench and vibrations of the glass with PET-MAD, 6 runs (107 atoms): 1,165 to 1,491 s each on 4 vCPUs (Intel Xeon).", "r²SCAN relaxation of the glass in the DFT code, 6 runs (107 atoms): 322 to 724 s each on 16 vCPUs (Intel Xeon).", "levels of the glass in the DFT code, once with HSE06 and twice with dielectric-dependent PBE0, 6 runs (107 atoms): 495 to 967 s each on 16 vCPUs (Intel Xeon).", "melt and quench of the insulator on the channel with PET-MAD, 10 runs (290 atoms): 1,353 to 1,752 s each on 16 vCPUs (AMD EPYC).", "r²SCAN relaxation of the stack in the DFT code, 10 runs (380 atoms): 423 to 1,025 s each on 16 vCPUs (Intel Xeon)."]}